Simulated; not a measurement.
{"formula": "Ag3(SeO4)F", "space_group": "P-43m", "property": "orbital make-up of the electronic states", "method": {"name": "r²SCAN, with Löwdin's projections of the states", "program": "our DFT code", "known_error": "In our tests on 61 crystals, our DFT code and VASP agreed within 0.05 eV on a centre and 1 point on a share nine times in ten, but another choice of orbitals often changes a share by 10 to 60% of itself, and typically moves a centre by 0.1 eV, or by 0.3 for an early metal's d and 0.7 for a metal's p."}, "notes": ["Our DFT code projects the states on free atoms' orbitals, made orthogonal by Löwdin's method, and our own script averages over energy, so counts and shares are approximate.", "A shell's centre is the mean energy of the middle 80% of its filled states, over all its element's atoms, and its marks are the means around their 10% and 90% points. Its count includes its share of the bonds, so a formally empty shell has one too.", "What a shell has below the lowest energy that is counted, as in the 2s bands of N, O and F, is left out, so its count can be short.", "Energies are from the valence-band top, and states are counted down to −12 eV. A shell may have gaps between its marks, so its centre is a mean and needn't be a level. Weight in a distant band can pull a mark far out, and the centre too.", "The shares of the highest filled and the lowest empty state are means over any states that are degenerate with them. Those within 0.3 eV can differ, since a flatter band nearby can outweigh that state.", "These states are calculated without spin–orbit coupling, which would split Se 4p.", "The remaining notes are on the crystal's structure and ground state.", "r²SCAN puts Cu's and Ag's filled d levels too high, so such a compound's gap is typically 0.8 to 1.5 eV too narrow, and can close."], "caution": "Some of these results are doubtful; see the notes after them.", "structure": {"cell": {"a": 5.101}, "sites": [["Ag", "3c", 0, 0.5, 0.5], ["Se", "1a", 0, 0, 0], ["O", "4e", 0.1874, 0.1874, 0.1874], ["F", "1b", 0.5, 0.5, 0.5]], "relaxed_in": "r²SCAN", "starting_structure": "a calculated one, made by putting other elements into a structure from the Materials Project or the Crystallography Open Database and relaxing it with the learned potential PET-OMat"}, "values": {"filled_shells": {"Ag 4d": {"electrons_per_atom": 9.9, "centre_eV": -1.3, "lower_mark_eV": -3.1, "upper_mark_eV": -0.4}, "Se 4p": {"electrons_per_atom": 1.4, "centre_eV": -6.99, "lower_mark_eV": -7.2, "upper_mark_eV": -4.0}, "O 2p": {"electrons_per_atom": 4.9, "centre_eV": -4.11, "lower_mark_eV": -7.4, "upper_mark_eV": -1.2}, "F 2p": {"electrons_per_atom": 5.7, "centre_eV": -3.01, "lower_mark_eV": -4.1, "upper_mark_eV": -0.6}}, "shares_within_0.3_eV_of_the_valence_band_top_percent": {"Ag 4d": 65, "O 2p": 22, "F 2p": 12, "the rest": 1}, "shares_within_0.3_eV_of_the_conduction_band_bottom_percent": {"O 2p": 8, "F 2p": 1, "the rest": 91}, "shares_of_the_highest_filled_state_percent": {"Ag 4d": 61, "O 2p": 39}, "shares_of_the_lowest_empty_state_percent": {"O 2p": 5, "the rest": 95}}, "ground_state": {"method": "r²SCAN", "program": "our DFT code", "energy_above_hull_meV_per_atom": 18, "magnetic_order": "none"}, "notes_on_the_results": {"notes": ["The rest of the states lies in shells that aren't named, such as most elements' outer s, or in no orbital, as between the atoms. At the conduction-band bottom it is so large that the named shells are a poor description. Most metals' empty p shells aren't projected on, so their neighbours' counts and shares take in part of that weight."]}, "run_times": {"this_property": ["Our DFT code, r²SCAN single point with density of states (9 atoms, 6×6×6 k-mesh, 11×11×11 k-mesh for the density of states): 20 s on 4 vCPUs (AMD EPYC)."]}}